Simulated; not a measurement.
{"formula": "C9H16O4", "space_group": "C2/c", "property": "refractive index and optical absorption", "method": {"name": "r²SCAN+rVV10 by independent particles, moved to HSE06's gap, without excitons, local fields, phonons or spin–orbit coupling", "program": "dft", "known_error": "In our tests on three crystals of molecules or rare-gas atoms the refractive index was 6 to 9% too high, partly because their relaxed cells are denser than the measured ones."}, "notes": ["The onsets rest on HSE06's gap, which is too narrow in such crystals, and leave out excitons, which lower a real edge and so take back much of that error, or reverse it. In our two tests, that gap lay 0.3 and 0.4 eV above the measured edge of absorption.", "Coordinates of k are in the reciprocal axes of the conventional cell.", "The remaining notes are on the crystal's structure and ground state.", "In a crystal of molecules, the gap in r²SCAN+rVV10 was typically 35 to 45% narrower than by G₀W₀ in our tests."], "values": {"refractive_index_at_long_wavelengths": 1.59, "electronic_permittivity": 2.53, "refractive_index_at_589_nm": 1.6, "refractive_index_at_589_nm_by_polarisation": {"at 34° from c": 1.57, "at 11° from a": 1.61, "along b": 1.63}, "birefringence_at_long_wavelengths": 0.059, "birefringence_at_589_nm": 0.062, "abbe_number": 69, "onset_of_direct_absorption_at_1_per_μm_eV": 7.29, "onset_above_band_gap_eV": 0.32, "onset_of_direct_absorption_at_10_per_μm_eV": 7.85, "direct_absorption_at_589_nm_per_μm": 0, "efficiency_of_an_ideal_solar_cell_0.5_μm_thick_by_direct_absorption_percent": 0.0}, "structure": {"cell": {"a": 22.566, "b": 4.595, "c": 9.306, "beta": 112.2}, "sites": [["C", "4e", 0, 0.1922, 0.25], ["C", "8f", 0.049, 0.0062, 0.2159], ["C", "8f", 0.0983, 0.1783, 0.1756], ["C", "8f", 0.1474, 0.0254, 0.6541], ["C", "8f", 0.1925, 0.108, 0.0898], ["H", "8f", 0.0246, 0.3366, 0.3487], ["H", "8f", 0.0239, 0.1428, 0.6198], ["H", "8f", 0.0737, 0.1339, 0.8161], ["H", "8f", 0.0746, 0.3046, 0.0694], ["H", "8f", 0.1223, 0.3362, 0.2674], ["H", "8f", 0.1237, 0.2023, 0.5734], ["H", "8f", 0.1756, 0.1356, 0.7621], ["H", "8f", 0.2296, 0.4659, 0.9429], ["O", "8f", 0.1817, 0.3382, 0.0166], ["O", "8f", 0.2435, 0.052, 0.6123]], "relaxed_in": "r²SCAN+rVV10", "starting_structure": "a measured one from the Crystallography Open Database"}, "ground_state": {"method": "r²SCAN+rVV10", "program": "dft", "energy_above_hull_meV_per_atom": 82, "magnetic_order": "none"}, "notes_on_the_results": {"notes": ["Every transition is moved up by 1.31 eV, which makes the least direct gap 7.00 eV, as in HSE06. The band gap in HSE06 is 6.97 eV, and without phonons nothing is absorbed between the two.", "The transition across r²SCAN+rVV10's least direct gap, at a point near k = (0, 0.44, 0), is forbidden or nearly so: its Kane energy 2|p|²/m is under 0.01 eV. The first transition at that point whose mean Kane energy is 1 eV or more lies 0.96 eV higher.", "Some polarisation reaches 1 per μm at 7.09 eV, and at 7.30 eV all of them do, a spread of 0.21 eV. The first polarisation lies at 33° from a and the last along b, 90° apart. In between, the strongest absorption falls back to 0.90 per μm, at 7.25 eV.", "Up to 14 eV, the mean ε₂, smoothed by 0.1 eV, has peaks of 1.9 at 8.6 eV and 4.0 at 13.4 eV.", "The remaining notes are on the crystal's structure and ground state.", "Its volume ends 7% smaller than in the measured structure from which it began. The calculation leaves out thermal and zero-point expansion."]}, "run_times": {"this_property": ["HSE06 single point with band energies (58 atoms, 15 k-points, bands at 8 k-points): 30 s on 16 vCPUs (Intel Xeon).", "r²SCAN+rVV10 single point with independent-particle optics (58 atoms, 40 k-points, 20-point k-mesh for the optics, 204 bands, k·p interpolation between the k-points): 39 s on 16 vCPUs (Intel Xeon).", "r²SCAN+rVV10 single point with independent-particle optics (58 atoms, 40 k-points, 1 k-point for the optics, 92 empty bands): 25 s on 16 vCPUs (Intel Xeon).", "Together these used 25 vCPU-minutes."]}}